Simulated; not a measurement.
{"formula": "SrBiO3", "space_group": "C2/c", "property": "Seebeck coefficient against doping and temperature", "of": {"carriers": "holes"}, "method": {"name": "Boltzmann equation at a constant relaxation time, on r²SCAN's bands with spin–orbit coupling", "program": "The DFT code and BoltzTraP2 26.3.1", "known_error": "In our tests on 18 doped crystals with gaps under 1 eV in r²SCAN, it missed 76 measured coefficients by 24 μV/K in the median, and nine in ten by under 100."}, "notes": ["BoltzTraP2 interpolated the bands from 478 k-points that symmetry leaves distinct, and misses further points near the edges by about 3 meV.", "Each mass is that of one parabolic band with as many holes and the same conductivity or Seebeck coefficient. Those are of the holes alone, and count the undoped crystal's own among them.", "The values without an axis are for grains of all orientations side by side. In so low a symmetry the axes are the conductivity's principal ones, which are found anew at each doping and temperature.", "While one sign of carrier conducts, the coefficient depends on how the relaxation time changes with energy, and not on its length. The second set of values has scattering in proportion to the density of states, which in doped crystals missed measurements by more, nearly always falling short, and sometimes had the wrong sign.", "The highest power factor is sought among the dopings of 10¹⁷ to 10²¹ per cm³ that give the coefficient the carriers' own sign, and leave the Fermi level within 0.5 eV of the gap.", "Doping only moves the Fermi level in the static crystal's bands, which is crude at 10²¹ per cm³. Phonon drag and polarons are left out, and whether the crystal can be so doped or so heated isn't calculated."], "caution": "Some of these results are doubtful; see the notes after them.", "values": {"net_doping_per_cm3": [1e+18, 1e+19, 1e+20, 1e+21], "seebeck_coefficient_microvolt_per_K": {"300 K": [675, 477, 279, 87], "600 K": [717, 529, 331, 131], "900 K": [-45, 499, 358, 158]}, "seebeck_coefficient_with_scattering_by_density_of_states_microvolt_per_K": {"300 K": [636, 439, 250, 86], "600 K": [612, 520, 324, 134], "900 K": [-445, 210, 352, 160]}, "seebeck_coefficient_by_axis_microvolt_per_K": {"best conducting": {"300 K": [664, 466, 268, 75], "600 K": [711, 519, 320, 123], "900 K": [-128, 513, 352, 155]}, "second": {"300 K": [665, 467, 269, 73], "600 K": [701, 515, 316, 117], "900 K": [102, 471, 344, 150]}, "third": {"300 K": [750, 552, 352, 134], "600 K": [760, 578, 378, 163], "900 K": [-106, 512, 385, 171]}}, "conductivity_over_relaxation_time_1e18_per_ohm_m_s": {"300 K": [0.026, 0.26, 2.6, 24], "600 K": [0.023, 0.23, 2.3, 21], "900 K": [0.089, 0.22, 2.0, 19]}, "conductivity_over_relaxation_time_by_axis_1e18_per_ohm_m_s": {"best conducting": {"300 K": [0.037, 0.37, 3.7, 30], "600 K": [0.03, 0.3, 3.0, 26], "900 K": [0.1, 0.27, 2.6, 23]}, "second": {"300 K": [0.031, 0.31, 3.0, 25], "600 K": [0.025, 0.25, 2.4, 21], "900 K": [0.09, 0.22, 2.0, 18]}, "third": {"300 K": [0.0093, 0.094, 0.99, 15], "600 K": [0.014, 0.14, 1.4, 16], "900 K": [0.074, 0.16, 1.5, 15]}}, "undoped_seebeck_coefficient_microvolt_per_K": {"600 K": -317, "900 K": -235}, "undoped_seebeck_coefficient_with_scattering_by_density_of_states_microvolt_per_K": {"600 K": -693, "900 K": -466}, "undoped_seebeck_coefficient_by_axis_microvolt_per_K": {"best conducting": {"600 K": -383, "900 K": -297}, "second": {"600 K": -121, "900 K": -109}, "third": {"600 K": -443, "900 K": -283}}, "undoped_conductivity_over_relaxation_time_1e18_per_ohm_m_s": {"600 K": 0.004, "900 K": 0.1}, "undoped_conductivity_over_relaxation_time_by_axis_1e18_per_ohm_m_s": {"best conducting": {"600 K": 0.0049, "900 K": 0.12}, "second": {"600 K": 0.0037, "900 K": 0.093}, "third": {"600 K": 0.0033, "900 K": 0.086}}, "undoped_carriers_of_each_sign_per_cm3": {"600 K": 4.7e+16, "900 K": 1.3e+18}, "fermi_level_below_the_valence_band_top_eV": {"300 K": [-0.14, -0.08, -0.01, 0.08], "600 K": [-0.33, -0.21, -0.09, 0.06], "900 K": [-0.48, -0.35, -0.17, 0.04]}, "conductivity_mass_in_electron_masses": {"300 K": [1.1, 1.1, 1.1, 1.2], "600 K": [1.2, 1.2, 1.2, 1.4], "900 K": [1.4, 1.4, 1.4, 1.5]}, "seebeck_mass_in_electron_masses": {"300 K": [4.1, 4.1, 4.0, 3.1], "600 K": [3.1, 3.1, 3.0, 2.5], "900 K": [2.5, 2.5, 2.5, 2.2]}, "highest_power_factor_over_relaxation_time_1e10_W_per_m_K2_s": {"300 K": 26, "600 K": 40, "900 K": 48}, "doping_at_that_power_factor_per_cm3": {"300 K": 4e+20, "600 K": 5e+20, "900 K": 7e+20}, "seebeck_coefficient_at_that_power_factor_microvolt_per_K": {"300 K": 172, "600 K": 184, "900 K": 188}, "gap_of_these_bands_eV": 0.84}, "structure": {"cell": {"a": 10.582, "b": 6.047, "c": 10.328, "beta": 109.21}, "sites": [["Sr", "8f", 0.1371, 0.2038, 0.6311], ["Bi", "4c", 0.25, 0.25, 0], ["Bi", "4e", 0, 0.276, 0.25], ["O", "8f", 0.0786, 0.2313, 0.0647], ["O", "8f", 0.1523, 0.4587, 0.8309], ["O", "8f", 0.1759, 0.027, 0.3736]], "relaxed_in": "r²SCAN", "starting_structure": "a calculated one from the Alexandria database"}, "ground_state": {"method": "r²SCAN", "program": "dft", "energy_above_hull_meV_per_atom": 14, "magnetic_order": "none"}, "notes_on_the_results": {"notes": ["The undoped crystal's own electrons and holes change the coefficient by 10 μV/K or more up to 10¹⁸ per cm³ at 600 K and up to 10¹⁹ at 900 K, and the second set's often at heavier doping and lower temperature too. Those values, of which some even have their sign reversed, hang on the gap, and on giving electrons and holes the same relaxation time. r²SCAN usually makes a gap too narrow. HSE06 gives these bands a gap of 1.29 eV.", "The bands have a gap of 0.84 eV, against a gap of 0.91 eV without spin–orbit coupling.", "Within 0.3 eV of their top, the valence bands have maxima at a point near k = (0, 0.53, 0) (2 valleys). Here k is in the reciprocal axes of the conventional cell. Valleys with a barrier of under 15 meV between them count as one.", "The undoped values hang on the gap, and the coefficient above all on the assumption that electrons and holes have the same relaxation time. At 600 K they hold only for a perfect crystal, since a real one's defects can outnumber so few carriers. At 300 K the gap is too wide for the sums to give them.", "The remaining notes are on the crystal's structure and ground state.", "The crystal lies 14 meV per atom above another structure of this formula, a measured one (COD 1008815) in space group P2_1/c.", "At its size, the gap in r²SCAN is typically 20 to 40% too narrow, by our tests, and can be under half the real one."]}, "run_times": {"this_property": ["r²SCAN+SOC single point with band energies, 4 runs (20 atoms, 64 k-points): from 30 s (bands at 37 k-points) to 97 s (bands at 132 k-points) on 16 vCPUs, summing to 4.9 min.", "BoltzTraP2, band interpolation and Boltzmann transport (20 atoms, 4 bands, 478 irreducible k-points): 3 s on 4 vCPUs (Intel Xeon).", "BoltzTraP2, band interpolation and search for valleys (20 atoms, 4 bands, 478 irreducible k-points): 2 s on 4 vCPUs (Intel Xeon).", "Together these used 78 vCPU-minutes."]}}